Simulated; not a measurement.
{"formula": "Rb2PbNp2Se6", "space_group": "C2/m", "property": "effective masses", "method": {"name": "r²SCAN+rVV10 without spin–orbit coupling or phonons, as the bare bands' conductivity masses, averaged over each edge's carriers at 300 K", "program": "The DFT code and BoltzTraP2 26.3.1"}, "notes": ["A carrier's mass is the harmonic mean over directions.", "The distance to the next band is the least at one k-point, among the states within 0.1 eV of the edge.", "The masses are averaged over magnetic domains.", "The moments are held in their order, which a real crystal may have lost at 300 K. Another order, even of nearly the same energy, can halve or double a heavy mass.", "Values are capped at 50 mₑ. A heavier mass is only rough, and the interpolation's noise can make it far too light.", "In reality an actinide's 5f bands are much changed by spin–orbit coupling and by correlation, which are left out, so the figures for any edge that is made of them are only a rough guide.", "The remaining notes are on the crystal's structure and ground state.", "A partly filled 5f shell has several states in r²SCAN, and a calculation can end in one that is up to 0.1 eV per atom above the lowest, with another gap and another ranking of the magnetic orders.", "The ground state's moments on neptunium are the spins alone, without the orbital moments that spin–orbit coupling brings. The real moments on neptunium, and their order, may be quite different, or they may vanish.", "r²SCAN puts the filled 5f levels of neptunium too high and the empty ones too low, so the real gap may be much wider than r²SCAN's.", "r²SCAN+rVV10 can choose the wrong magnetic order, or give one to a crystal that really has none."], "caution": "Some of these results are doubtful; see the notes after them.", "structure": {"cell": {"a": 7.333, "b": 12.798, "c": 8.271, "beta": 105.87}, "sites": [["Rb", "4g", 0, 0.1573, 0], ["Pb", "2c", 0, 0, 0.5], ["Np", "4h", 0, 0.3341, 0.5], ["Se", "4i", 0.2986, 0, 0.3012], ["Se", "8j", 0.2383, 0.1794, 0.6962]], "relaxed_in": "r²SCAN+rVV10", "starting_structure": "a calculated one from the Alexandria database"}, "values": {"electron_mass_mₑ": "over 50", "electron_masses_by_direction_mₑ": {"along b": "over 50", "along a": "over 50", "normal to the ab plane": "over 50"}, "electron_density_of_states_mass_mₑ": 17, "effective_density_of_conduction_states_at_300_K_per_cm3": 1.8e+21, "distance_to_the_next_conduction_band_of_its_spin_eV": 0.05, "hole_mass_mₑ": 5.9, "hole_masses_by_direction_mₑ": {"along b": 3.0, "at 7° from a": 7.2, "at 7° from the normal to the ab plane": 29}, "hole_density_of_states_mass_mₑ": 6.5, "effective_density_of_valence_states_at_300_K_per_cm3": 4.1e+20, "distance_to_the_next_valence_band_of_its_spin_eV": 0.1}, "ground_state": {"method": "r²SCAN+rVV10", "program": "dft", "energy_above_hull_meV_per_atom": 0, "magnetic_order": "antiferromagnetic"}, "notes_on_the_results": {"notes": ["Electrons: 63 mₑ along b, 110 along a and 1500 normal to the ab plane, with a harmonic mean of 120. Their density-of-states mass, with all bands and valleys, is 17.4 mₑ. At the edge's own wavevector, the next band of its spin lies 0.14 eV higher. Among the states within 0.1 eV of the edge, that vertical distance falls to about 0.05 eV.", "The gap of these bands, 1.00 eV, is well under HSE06's, 1.85, so their edges may be other states than the real ones, or have other shapes.", "The magnetic cell is twice as large as the crystal's primitive cell. That folds the bands, so the next band can be the same one, brought from another wavevector.", "The remaining notes are on the crystal's structure and ground state.", "The ground state's band edges weren't searched for again with spin–orbit coupling, so its gap with that may be too wide."], "on_the_method": {"known_error": "We have no test on magnets or on bands as narrow as its electrons' and holes', whose masses depend strongly on the functional, and whose real carriers often hop as small polarons."}}, "run_times": {"this_property": ["r²SCAN+rVV10 single point with band energies, 6 runs (22 atoms, 60 k-points, spin-polarised): from 2.1 min (bands at 1 k-point) to 8.5 min (bands at 46 k-points) on 16 vCPUs, summing to 39 min.", "BoltzTraP2, band interpolation and Boltzmann transport (22 atoms, 24 bands, 344 irreducible k-points): 7 s on 4 vCPUs (AMD EPYC).", "Together these used 10 vCPU-hours."]}}